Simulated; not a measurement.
{"formula": "Sc2Zn2Sn", "space_group": "P4/mbm", "property": "orbital make-up of the electronic states", "method": {"name": "r²SCAN, with Löwdin's projections of the states", "program": "our DFT code", "known_error": "In our tests on 61 crystals, our DFT code and VASP agreed within 0.05 eV on a centre and 1 point on a share nine times in ten, but another choice of orbitals often changes a share by 10 to 60% of itself, and typically moves a centre by 0.1 eV, or by 0.3 for an early metal's d and 0.7 for a metal's p."}, "notes": ["Our DFT code projects the states on free atoms' orbitals, made orthogonal by Löwdin's method, and our own script averages over energy, so counts and shares are approximate.", "A shell's centre is the mean energy of the middle 80% of its filled states, over all its element's atoms, and its marks are the means around their 10% and 90% points. Its count includes its share of the bonds, so a formally empty shell has one too.", "In our tests against measurement (in arXiv:1505.05245 and arXiv:2007.11150), r²SCAN put the d states of Zn and Cd 1.6 to 3.2 eV too high.", "Energies are from the Fermi level, and states are counted down to −17 eV. A shell may have gaps between its marks, so its centre is a mean and needn't be a level. Weight in a distant band can pull a mark far out, and the centre too.", "Densities of states are of both spins, and are converged to about 5%, except beside narrow peaks and in dips. Those at the Fermi level are averaged over about 0.1 eV, so beside a steep edge they take in its tail.", "The rest of the states lies in shells that aren't named, such as most elements' outer s, or in no orbital, as between the atoms. Most metals' empty p shells aren't projected on, so their neighbours' counts and shares take in part of that weight.", "The d shell of Sc is wide enough to take in part of the neighbours' states, so its weight in the filled states and at the Fermi level can be too high.", "These states are calculated without spin–orbit coupling, which would split Sn 5p."], "structure": {"cell": {"a": 6.817, "c": 4.192}, "sites": [["Sc", "4g", 0.168, 0.668, 0], ["Zn", "4h", 0.3751, 0.8751, 0.5], ["Sn", "2b", 0, 0, 0.5]], "relaxed_in": "r²SCAN", "starting_structure": "a calculated one from the Alexandria database"}, "values": {"filled_shells": {"Sc 3d": {"electrons_per_atom": 2.0, "centre_eV": -1.5, "lower_mark_eV": -5.3, "upper_mark_eV": -0.3}, "Zn 3d": {"electrons_per_atom": 9.9, "centre_eV": -7.6, "lower_mark_eV": -8.0, "upper_mark_eV": -7.3}, "Sn 5s": {"electrons_per_atom": 1.5, "centre_eV": -8.06, "lower_mark_eV": -9.6, "upper_mark_eV": -3.8}, "Sn 5p": {"electrons_per_atom": 3.7, "centre_eV": -3.03, "lower_mark_eV": -6.3, "upper_mark_eV": -1.0}}, "states_at_the_fermi_level_per_eV_per_atom": 0.36, "mean_states_per_eV_per_atom_in_ranges_from_the_fermi_level": {"−1.5 to 0 eV": 0.6, "−0.3 to 0 eV": 0.4, "0 to 0.3 eV": 0.43, "0 to 1.5 eV": 0.63}, "shares_at_the_fermi_level_percent": {"Sc 3d": 69, "Sn 5p": 6, "Zn 3d": 1, "Sn 5s": 1, "the rest": 23}, "states_at_the_fermi_level_per_eV_per_atom_of_its_element": {"Sc 3d": 0.62, "Zn 3d": 0.01, "Sn 5s": 0.016, "Sn 5p": 0.11}}, "ground_state": {"method": "r²SCAN", "program": "our DFT code", "energy_above_hull_meV_per_atom": 39, "magnetic_order": "none"}, "notes_on_the_results": {"notes": ["Within 1.5 eV of the Fermi level the density of states, per eV and atom and averaged over about 0.1 eV, is highest (1.11) at +1.40 eV. Within 1.5 eV of the Fermi level it is lowest (0.34) at +0.05 eV."]}, "run_times": {"this_property": ["Our DFT code, r²SCAN single point with density of states (10 atoms, 225 k-points, 1,600-point k-mesh for the density of states): 19 s on 16 vCPUs (Intel Xeon)."]}}